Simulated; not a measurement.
{"formula": "Li4GeS4", "space_group": "Pnma", "property": "the gap and the moments in a hybrid functional", "method": {"name": "a hybrid functional, starting from the crystal as relaxed in r²SCAN", "program": "dft", "settings": {"hybrid": "B3LYP"}, "run_in": "B3LYP", "as_run": ["The DFT code calculated the crystal as relaxed in r²SCAN, with no atom moved, in B3LYP, which has 20% exact exchange at every range, with parameters fitted to molecules."], "in_general": "Bands and any moments are made self-consistent in the hybrid from the ground state's magnetic order, with atoms held and without spin–orbit coupling. The less a crystal screens, the more exact exchange it needs. In our tests against 125 nonmagnetic solids' measured gaps, HSE06 was mostly nearer where PBE0 gave under 5 eV, which averaged 0.5 too wide. PBE0 was nearer above. Beyond 6.5 eV both fell short. The DFT code gives the levels and the moments, and our own scripts find the band edges among them."}, "notes": ["The DFT code calculated the crystal as relaxed in r²SCAN, with no atom moved, in B3LYP, which has 20% exact exchange at every range, with parameters fitted to molecules."], "values": {"band_gap_by_B3LYP_in_eV": 3.97}, "structure": {"cell": {"a": 14.056, "b": 7.744, "c": 6.172}, "sites": [["Li", "4a", 0, 0, 0], ["Li", "4c", 0.0874, 0.25, 0.3724], ["Li", "8d", 0.1778, 0.5012, 0.8135], ["Ge", "4c", 0.4112, 0.25, 0.851], ["S", "4c", 0.0621, 0.25, 0.7684], ["S", "4c", 0.414, 0.25, 0.2091], ["S", "8d", 0.1563, 0.5141, 0.2186]], "relaxed_in": "r²SCAN", "starting_structure": "a measured one from the Crystallography Open Database"}, "notes_on_the_results": {"notes": ["Band gap (B3LYP): 3.97 eV, indirect, from Γ to a point near k = (0, 0, 0.33). The least direct gap is 4.06 eV, at Γ. r²SCAN's own gap is 2.97 eV, and its least direct gap is 3.04 eV. Here k is in the reciprocal axes of the conventional cell."]}, "run_times": {"this_calculation": ["B3LYP single point with band energies (36 atoms, 18 k-points, bands at 7 k-points): 32 s on 32 vCPUs (AMD EPYC)."]}}